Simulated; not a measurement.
{"formula": "Rh2VTe6", "space_group": "C2/m", "property": "band gap", "method": {"name": "HSE06, without phonons or spin–orbit coupling", "program": "dft", "known_error": "In our tests HSE06 left no gap in two magnets that are measured to have one of about 1 eV or more."}, "notes": ["The calculation keeps the crystal's symmetry, so it could miss a gap that needs orbitals or charges to order, or atoms to pair.", "The remaining notes are on the crystal's structure and ground state.", "r²SCAN+rVV10 can give a metal moments that are too large, or that the real one lacks, and can choose the wrong order."], "caution": "The crystal's structure or ground state is in some doubt; see the notes after the results.", "structure": {"cell": {"a": 13.162, "b": 3.775, "c": 10.588, "beta": 118.28}, "sites": [["Rh", "4i", 0.3452, 0, 0.6838], ["V", "2a", 0, 0, 0], ["Te", "4i", 0.0038, 0, 0.7472], ["Te", "4i", 0.315, 0, 0.4175], ["Te", "4i", 0.3324, 0, 0.9246]], "relaxed_in": "r²SCAN+rVV10", "starting_structure": "a calculated one from the Alexandria database"}, "values": {"band_gap_eV": 0.0}, "ground_state": {"method": "r²SCAN+rVV10", "program": "dft", "energy_above_hull_meV_per_atom": 94, "band_gap_eV": 0.0, "band_gap_with_spin_orbit_eV": 0.0, "magnetic_order": "antiferromagnetic"}, "notes_on_the_results": {"notes": ["The remaining notes are on the crystal's structure and ground state.", "In its magnetic order, a distortion strains the crystal by up to 1.8% and shifts atoms by up to 0.08 Å, which is averaged out in the structure that is given."]}, "run_times": {"this_property": ["HSE06 single point with band energies, 2 runs (18 atoms, 36 k-points, bands at 15 k-points, spin-polarised): 2.1 to 2.2 min each on 32 vCPUs (AMD EPYC).", "PBEsol+U single point, 2 runs (18 atoms, 6 k-points, spin-polarised): 11 to 13 s each on 4 vCPUs (AMD EPYC).", "PBEsol+U search for the lowest filling of the orbitals (18 atoms, 6 k-points, spin-polarised, light settings): 1.9 min on 4 vCPUs (AMD EPYC).", "Together these used 2.5 vCPU-hours."]}}